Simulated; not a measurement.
{"formula": "Ba4As2BrCl", "space_group": "P2/m", "property": "band gap", "method": {"name": "HSE06, without phonons or spin–orbit coupling, but for the values that name the coupling", "program": "dft", "known_error": "In our tests on 150 semiconductors to which it gave 1 to 4 eV, HSE06 missed the measured gap by 0.3 eV on average, and was up to about 1 eV too narrow in ionic ones."}, "values": {"band_gap_eV": 1.71, "gap_type": "direct", "valence_top_at": "Γ", "conduction_bottom_at": "Γ", "least_direct_gap_eV": 1.71, "band_gap_with_spin_orbit_eV": 1.68}, "structure": {"cell": {"a": 8.218, "b": 4.744, "c": 8.076, "beta": 109.82}, "sites": [["Ba", "2m", 0.2608, 0, 0.7751], ["Ba", "2n", 0.2446, 0.5, 0.2266], ["As", "1a", 0, 0, 0], ["As", "1e", 0.5, 0.5, 0], ["Br", "1f", 0, 0.5, 0.5], ["Cl", "1g", 0.5, 0, 0.5]], "relaxed_in": "r²SCAN+rVV10", "starting_structure": "a calculated one from the Alexandria database"}, "ground_state": {"method": "r²SCAN+rVV10", "program": "dft", "energy_above_hull_meV_per_atom": 3, "band_gap_eV": 1.28, "magnetic_order": "none"}, "notes_on_the_results": {"notes": ["The gap with spin–orbit coupling is HSE06's, less the 0.03 eV that the coupling takes from the gap in r²SCAN on this structure."]}, "run_times": {"this_property": ["HSE06 single point with band energies (8 atoms, 54 k-points, bands at 9 k-points): 29 s on 16 vCPUs (Intel Xeon).", "r²SCAN single point, 2 runs (8 atoms): 9 s (32 k-points) and 22 s (140 k-points) on 4 vCPUs (Intel Xeon).", "r²SCAN single point with band energies (8 atoms, 32 k-points, bands at 96 k-points): 12 s on 16 vCPUs (Intel Xeon).", "r²SCAN single point with band energies, 2 runs (8 atoms, 32 k-points): 18 s (bands at 26 k-points) and 18 s (bands at 30 k-points) on 4 vCPUs (Intel Xeon).", "r²SCAN+SOC single point with band energies (8 atoms, 32 k-points, with a search for the band edges over many further k-points): 19 s on 16 vCPUs (Intel Xeon).", "Together these used 20 vCPU-minutes.", "Of these, the runs added for a study of the band edges with spin–orbit coupling (methods run: r²SCAN, r²SCAN+SOC) used 13 vCPU-minutes.", "A calculation may also rest on runs that weren't added for it."]}}